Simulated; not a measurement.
{"formula": "CaAgSn", "space_group": "P-6m2", "property": "electric field gradients and quadrupole couplings", "method": {"name": "r²SCAN", "program": "dft", "known_error": "In our tests on 74 crystals, 83 quadrupole couplings of various elements lay typically 10% from the measured ones, and within 25% four times in five, though small ones can be far off."}, "notes": ["The gradients are for atoms at rest. Vzz is the tensor's principal value of largest size. A coupling is the size of eQVzz/h, for the isotope's tabulated quadrupole moment Q (Stone, IAEA, INDC(NDS)-0833, 2021).", "Spin–orbit coupling is left out, which can move the gradients at and beside Sn. In our tests it moved some heavy elements' by next to nothing, and Bi's in Bi₂Se₃ by over half."], "caution": "Some of these results are doubtful; see the notes after them.", "values": {"sites": {"Ca": {"Vzz_1e21_V_per_m2": -0.11, "asymmetry": 0.0, "Vzz_axis": "along c (towards a neighbouring Ca)", "isotope": "43Ca", "quadrupole_coupling_size_MHz": 0.105, "highest_NQR_line_MHz": 0.023}, "Ag": {"Vzz_1e21_V_per_m2": 17.0, "asymmetry": 0.0}, "Sn": {"Vzz_1e21_V_per_m2": 19.8, "asymmetry": 0.0}}}, "structure": {"cell": {"a": 4.833, "c": 3.645}, "sites": [["Ca", "1a", 0, 0, 0], ["Ag", "1d", "1/3", "2/3", 0.5], ["Sn", "1f", "2/3", "1/3", 0.5]], "relaxed_in": "r²SCAN", "starting_structure": "a calculated one from the Alexandria database"}, "ground_state": {"method": "r²SCAN", "program": "dft", "energy_above_hull_meV_per_atom": 14, "magnetic_order": "none"}, "notes_on_the_results": {"notes": ["At Ca, a coarser mesh of k-points changes the gradient by 10%.", "At Ag and Sn, a coarser mesh of k-points may change the gradient by up to a quarter, or by 0.04 × 10²¹ V/m² where it is small.", "The remaining notes are on the crystal's structure and ground state.", "The crystal lies 14 meV per atom above another structure of this formula, one built by analogy with a form of CaCuSn, in space group Imm2."]}, "run_times": {"this_property": ["r²SCAN single point with electric field gradients (3 atoms, 16,399 k-points): 24 s on 16 vCPUs (Intel Xeon).", "r²SCAN single point with electric field gradients (3 atoms, 6,358 k-points): 42 s on 4 vCPUs (Intel Xeon).", "Together these used 9.2 vCPU-minutes."]}}